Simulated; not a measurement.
{"formula": "CeBiOS2", "space_group": "P4/nmm", "property": "one free layer's structure and bands, and the energy to peel it off the crystal", "method": {"name": "r²SCAN+rVV10", "program": "dft", "known_error": "Layers with moments or a Hubbard U are all but untested against measurement, and in our tests of r²SCAN+rVV10 on others its exfoliation energies lay within the wide scatter of measurements for three crystals and 35% under the one measurement for a fourth, and of gapless layers only graphene has been compared, whose work function it put 0.3 eV too low."}, "notes": ["The layer's values leave out spin–orbit coupling.", "The free layer keeps the order of spins that it has within the crystal, and no other was tried.", "r²SCAN can give a metal moments that the real one lacks, so the layer's may be false, and so may the bands that it has with them.", "With f moments and little or no gap, the free layer can settle with other f orbitals filled than the crystal has, which isn't checked directly, and which probably made an exfoliation energy about 75% too large in one test.", "The crystal's spins or orbitals distort it. The bulk structure given here averages that out, but the layer keeps it, and its strain and contacts are counted from the distorted crystal.", "The layer was relaxed with about 14 Å of vacuum between its images, keeping its symmetry, and wasn't tested for distortions or unstable vibrations. Its cell is converged to about 0.3% by its stress, with any steps made between relaxations in fixed cells.", "The space group and the ground state are the bulk crystal's, as are the sizes of the errors in the later notes, though their warnings about the method hold for the layer too.", "The remaining notes are on the crystal's structure and ground state.", "r²SCAN leaves the 4f electron of trivalent Ce at the Fermi level, which can make an insulator a metal. A partly filled 4f shell has several states in r²SCAN, and a calculation can end in one that is up to 0.1 eV per atom above the lowest.", "r²SCAN+rVV10 can give a metal moments that are too large, or that the real one lacks, and can choose the wrong order."], "caution": "Some of these results are doubtful; see the notes after them.", "structure": {"free_layer": {"layer_group_in_its_standard_setting": "p2_1/m11", "cell": {"a": 3.966, "b": 4.045, "gamma": 90.0}, "columns": ["element", "x", "y", "height_Å", "moment_within_its_sphere_μB"], "atoms": [["Ce", 0.2511, 0.25, -1.237, 0.8], ["Ce", 0.7489, 0.75, 1.237, 0.8], ["Bi", 0.7239, 0.75, -5.029, 0.0], ["Bi", 0.2761, 0.25, 5.029, 0.0], ["O", 0.7503, 0.25, -0.006, -0.02], ["O", 0.2497, 0.75, 0.006, -0.02], ["S", 0.269, 0.25, -5.13, 0.0], ["S", 0.7515, 0.75, -2.53, -0.01], ["S", 0.2485, 0.25, 2.53, -0.01], ["S", 0.731, 0.75, 5.13, 0.0]], "relaxed_in": "r²SCAN+rVV10"}, "bulk_crystal": {"origin_choice": 2, "cell": {"a": 3.995, "c": 13.593}, "sites": [["Ce", "2c", 0.25, 0.25, 0.0911], ["Bi", "2c", 0.25, 0.25, 0.6253], ["O", "2a", 0.75, 0.25, 0], ["S", "2c", 0.25, 0.25, 0.3855], ["S", "2c", 0.25, 0.25, 0.813]], "relaxed_in": "r²SCAN+rVV10", "starting_structure": "a calculated one from the Materials Project"}}, "values": {"exfoliation_energy_meV_per_Å2": 40.4, "exfoliation_energy_meV_per_atom": 64, "layer_band_gap_eV": 0.0, "layer_states_at_fermi_level_per_eV_per_atom": 0.63, "layer_work_function_eV": 3.4, "layer_magnetic_order": "ferromagnetic", "layer_net_moment_μB_per_formula_unit": 0.85, "layer_thickness_between_outermost_nuclei_Å": 10.26, "layer_strain_when_freed_percent": {"least": -0.3, "greatest": 0.8}, "layer_spacing_in_the_crystal_Å": 13.59, "shortest_contact_between_layers_Å": 3.26}, "ground_state": {"method": "r²SCAN+rVV10", "program": "dft", "energy_above_hull_meV_per_atom": 6, "magnetic_order": "ferromagnetic", "kind_of_order_is_decided_in_this_method": false}, "notes_on_the_results": {"notes": ["The shortest contact between the crystal's layers is Bi–S, which may be partly a chemical bond, unlike those in the van der Waals crystals of our tests.", "The remaining notes are on the crystal's structure and ground state.", "The magnetic order is undecided, since the lowest states are too close to rank with confidence.", "A distortion to a lower symmetry strains the crystal by up to 0.4%, which is averaged out in the structure that is given."]}, "run_times": {"this_property": ["r²SCAN+rVV10 single point, 12 runs (spin-polarised): from 5.3 min (20 atoms, 490 k-points) to 20 min (20 atoms, 98 k-points, cell with vacuum) on 16 vCPUs (AMD EPYC), summing to 1.8 h.", "r²SCAN+rVV10 relaxation in a fixed cell, 6 runs (20 atoms, 98 k-points, spin-polarised, cell with vacuum): from 3.4 min (2 steps) to 8.1 min (7 steps) on 16 vCPUs (AMD EPYC), summing to 34 min.", "r²SCAN+rVV10 relaxation in a fixed cell, 5 runs (20 atoms, 98 k-points, spin-polarised, cell with vacuum): from 18 min (5 steps) to 38 min (10 steps) on 32 vCPUs (AMD EPYC), summing to 2.0 h.", "r²SCAN+rVV10 relaxation in a fixed cell, with its SCF unconverged, 5 runs (20 atoms, 98 k-points, spin-polarised, cell with vacuum): 6.3 to 7.9 min each on 16 vCPUs (AMD EPYC), summing to 34 min.", "r²SCAN+rVV10 single point with band energies (10 atoms, 196 k-points, bands at 166 k-points, spin-polarised, cell with vacuum): 6.8 min on 16 vCPUs (AMD EPYC).", "Together these used 112 vCPU-hours."]}}